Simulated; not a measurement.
{"material": "amorphous SiO₂/largely crystalline HfO₂ with an oxide layer of 75% Ca and 25% In", "family": "dipole layers between amorphous silica and largely crystalline hafnia", "design": {"dopant": "In", "codopant": "Ca", "share": 75}, "added_cations_1e14_per_cm2": {"Ca": 5.44, "In": 1.81}, "method": "Learned potentials made this structure. NEP89 quenched the two films, and PET-MAD relaxed them, and then, with every mass set to 25 u, melted the middle of the stack at 5000 K, held it at 3200 K for 4.5 ps, cooled it to 1400 K in 9 ps and then to 100 K, and relaxed it. r²SCAN at 500 eV (PAW, Γ point, dipole correction) then relaxed it for up to 12 steps, towards 0.12 eV/Å. Atoms tagged 0 stayed where the potentials put them, and those tagged 2 moved as one body. The undoped stacks' and crystalline oxides' values were calculated beforehand in the DFT code, with the same PAW files. A threshold shift is the vacuum step of a blank, which is the same stack with a layer of HfO₂, less this stack's.", "check_against_measurements": "This method missed its check: for six elements, differences between mean shifts were 0.32 V off, where 0.25 was allowed and predicting no change gives 0.44. That supports a large change's direction, and not its size. The other quantities are unchecked. No measured shift was compared for Ca. No measured shift was compared for In.", "limits": "There is no silicon channel, gate metal or fixed charge, and the layer was put at the interface by hand. The potentials have no explicit long-range electrostatics. PET-MAD's energies favour large dipoles more than r²SCAN's do, so it probably exaggerates differences between layers. The slab's free faces can set its gap. The melt's height is fixed by an assumed volume for each oxide, which the added thickness mostly repeats.", "note": "This is one small glass. Its step scatters from glass to glass by 0.6 to 1.2 V, depending on the layer, so only the mean of many is a prediction. A state's shares are as the DFT code divides it among the atoms, and another division would give other shares.", "zero_of_the_shifts": "The blank only adds HfO₂ to HfO₂, which should shift nothing, yet its vacuum step lies 0.26 ± 0.05 V from that of the stack with no layer, for an unknown cause. So the zero of these shifts is unsure by about that much, and those from the blank were mostly more negative than the measured ones.", "threshold_shift_of_all_cells_V": {"mean": -0.703, "standard_error": 0.071, "cells": 127, "mean_from_the_stack_with_no_layer": -0.442}, "r2SCAN": {"vacuum_step_hafnia_less_silica_eV": -1.096, "slab_gap_eV": 3.801, "highest_filled_state_shares": {"Si": 0.01, "O": 0.95, "Hf": 0.01, "Ca": 0.02, "In": 0.0}, "lowest_empty_state_shares": {"Si": 0.05, "O": 0.57, "Hf": 0.03, "Ca": 0.03, "In": 0.32}, "threshold_shift_V": -1.306, "largest_force_left_eV_per_angstrom": 0.119, "dopants": {"Ca": {"effective_coordination_number": 5.38, "oxygen_bond_angstrom": 2.362, "share_of_its_oxygens_on_Si": 0.54, "share_of_its_oxygens_on_Hf": 0.54}, "In": {"effective_coordination_number": 4.81, "oxygen_bond_angstrom": 2.136, "share_of_its_oxygens_on_Si": 0.5, "share_of_its_oxygens_on_Hf": 0.38}}, "Si_O_Si_bridges": 41, "oxygens_on_one_Si": 14, "O_O_bonds": 0}, "structure_from_the_learned_potentials": {"cell_angstrom": [10.5, 10.5, 29.0], "elements": "Si O O O O O Si Si Si O O Si O O O O Si O Si O O Si Si O O O Si O O Si O O Si Si O Si O Si O O Si Si Si O O O O O Si O O O O O O O O O Si O O O Si O Si O Si O O O Si O Hf Hf Hf O O O O O O O O O O O O Hf Hf Hf O O Hf Hf Hf O Hf Hf O Hf Hf O O O O O Hf O O O Hf Hf O Hf O O O Hf O Hf O O O O O O O O Hf O O O O O O Hf Hf Hf O Hf O O O O O Ca O O In Ca O O O Ca Ca Ca Ca O O O In", "tags": "11100010111010010101100000010100011110001100100101010010101101101001010122221122211221111112112221212121112211112111221221111222221221212221112211111111111111111", "positions_angstrom": [[9.714, 6.461, 11.021], [9.174, 5.34, 9.977], [4.379, 0.711, 13.021], [1.648, 9.165, 5.8], [3.771, 7.743, 5.422], [7.476, 1.032, 6.063], [3.518, 3.702, 12.261], [8.667, 5.42, 8.476], [5.676, 4.269, 14.531], [3.238, 5.158, 11.626], [9.17, 3.531, 12.508], [5.131, 8.196, 6.209], [1.336, 8.936, 14.247], [7.151, 5.95, 8.356], [3.136, 3.356, 7.365], [5.327, 5.326, 15.692], [9.757, 3.975, 6.454], [9.619, 8.017, 10.638], [4.71, 3.02, 7.337], [4.513, 2.893, 11.293], [1.939, 4.512, 9.426], [0.182, 9.459, 6.416], [2.316, 7.725, 6.118], [6.136, 0.165, 8.085], [9.752, 8.157, 6.079], [8.655, 4.036, 7.642], [6.038, 0.501, 6.526], [3.576, 8.663, 12.68], [9.465, 2.635, 5.648], [2.258, 5.733, 10.488], [4.958, 1.707, 6.399], [1.26, 6.576, 5.699], [10.224, 6.617, 6.264], [4.807, 9.732, 12.351], [2.133, 3.029, 12.673], [5.828, 2.875, 10.367], [0.892, 2.417, 17.606], [5.891, 5.716, 7.367], [1.317, 1.88, 8.667], [0.708, 3.971, 7.171], [6.367, 10.497, 9.745], [7.936, 4.497, 12.237], [0.189, 0.71, 8.826], [9.818, 6.382, 7.835], [9.032, 9.897, 12.462], [0.458, 9.828, 7.992], [9.933, 0.17, 5.7], [6.626, 1.468, 10.437], [9.016, 1.282, 6.416], [3.091, 7.062, 9.998], [6.062, 6.858, 6.193], [10.246, 0.224, 10.324], [9.345, 1.273, 8.037], [4.539, 5.926, 8.259], [6.198, 9.467, 13.148], [2.402, 7.455, 7.728], [2.159, 6.467, 13.965], [9.585, 5.311, 5.526], [2.632, 8.011, 13.91], [6.888, 4.007, 10.987], [4.741, 8.423, 7.78], [2.9, 0.237, 16.27], [0.916, 3.622, 16.456], [5.104, 2.772, 8.882], [9.12, 9.567, 10.914], [5.697, 9.625, 5.703], [1.774, 3.389, 8.236], [0.813, 6.089, 11.244], [5.662, 4.224, 6.768], [6.932, 4.666, 13.558], [3.788, 7.325, 8.535], [7.76, 9.698, 10.002], [4.404, 4.526, 23.138], [7.905, 9.778, 23.156], [6.154, 1.862, 22.041], [7.904, 0.746, 21.764], [2.597, 7.281, 19.934], [2.465, 2.02, 19.894], [6.156, 8.484, 23.526], [4.406, 3.273, 21.553], [7.908, 8.528, 21.571], [6.588, 7.803, 15.943], [5.149, 9.834, 10.685], [6.152, 5.673, 23.571], [6.151, 0.427, 23.577], [0.794, 4.894, 17.497], [6.24, 2.251, 19.897], [0.963, 10.164, 15.767], [4.258, 8.299, 19.451], [6.488, 6.177, 17.199], [6.167, 7.692, 19.953], [4.404, 0.746, 21.756], [9.75, 6.154, 18.12], [1.052, 3.551, 19.416], [4.404, 9.78, 23.153], [0.904, 0.747, 21.757], [0.904, 4.527, 23.144], [7.934, 3.413, 19.379], [4.407, 8.525, 21.57], [5.006, 8.926, 16.301], [7.903, 4.526, 23.142], [9.73, 7.255, 19.921], [2.654, 0.43, 23.574], [6.131, 4.654, 18.8], [0.98, 10.35, 17.997], [4.211, 2.276, 17.95], [2.656, 7.116, 22.05], [9.651, 3.234, 23.517], [9.591, 2.063, 19.848], [4.679, 9.887, 18.132], [4.493, 3.542, 19.425], [0.976, 8.661, 19.403], [9.657, 8.486, 23.527], [8.02, 8.587, 19.516], [9.634, 4.606, 19.464], [9.751, 9.752, 19.711], [7.905, 6.001, 21.758], [9.654, 1.864, 22.045], [6.026, 0.021, 15.736], [9.656, 7.117, 22.052], [2.656, 5.674, 23.571], [9.508, 10.252, 16.341], [7.642, 10.219, 18.488], [8.044, 7.271, 18.007], [2.767, 4.527, 19.308], [2.656, 3.234, 23.509], [0.9, 3.274, 21.56], [9.656, 0.429, 23.578], [2.654, 1.863, 22.04], [7.904, 3.274, 21.556], [10.216, 3.712, 15.363], [9.654, 5.674, 23.572], [0.906, 5.999, 21.757], [3.584, 8.084, 15.253], [0.905, 8.524, 21.57], [9.481, 0.613, 18.225], [0.904, 9.781, 23.152], [6.155, 7.116, 22.05], [6.153, 3.232, 23.51], [2.887, 0.703, 18.267], [8.182, 4.988, 16.946], [8.705, 6.026, 12.246], [4.406, 5.999, 21.753], [2.654, 8.486, 23.524], [8.191, 1.43, 14.336], [9.982, 1.445, 12.89], [2.748, 9.739, 19.653], [0.86, 1.205, 14.66], [8.288, 3.084, 15.689], [0.78, 4.711, 13.471], [4.639, 7.222, 17.7], [0.632, 7.578, 17.73], [8.186, 2.284, 17.673], [2.977, 5.992, 16.218], [8.012, 9.358, 14.66], [2.965, 1.898, 14.579], [6.151, 1.172, 17.663], [4.367, 3.879, 13.664], [2.275, 3.838, 15.64], [6.124, 2.887, 15.29], [6.217, 1.081, 13.946]]}, "structure_after_r2SCAN": {"cell_angstrom": [10.5, 10.5, 29.0], "elements": "Si O O O O O Si Si Si O O Si O O O O Si O Si O O Si Si O O O Si O O Si O O Si Si O Si O Si O O Si Si Si O O O O O Si O O O O O O O O O Si O O O Si O Si O Si O O O Si O Hf Hf Hf O O O O O O O O O O O O Hf Hf Hf O O Hf Hf Hf O Hf Hf O Hf Hf O O O O O Hf O O O Hf Hf O Hf O O O Hf O Hf O O O O O O O O Hf O O O O O O Hf Hf Hf O Hf O O O O O Ca O O In Ca O O O Ca Ca Ca Ca O O O In", "tags": "11100010111010010101100000010100011110001100100101010010101101101001010122221122211221111112112221212121112211112111221221111222221221212221112211111111111111111", "positions_angstrom": [[9.775, 6.393, 11.011], [9.212, 5.297, 9.955], [4.491, 0.429, 12.835], [1.648, 9.165, 5.8], [3.771, 7.743, 5.422], [7.476, 1.032, 6.063], [3.612, 3.626, 12.134], [8.667, 5.42, 8.476], [5.772, 4.016, 14.4], [3.393, 5.061, 11.438], [9.342, 3.428, 12.274], [5.131, 8.196, 6.209], [1.414, 8.59, 13.915], [7.151, 5.95, 8.356], [3.136, 3.356, 7.365], [5.485, 5.052, 15.585], [9.757, 3.975, 6.454], [9.683, 7.933, 10.577], [4.71, 3.02, 7.337], [4.644, 2.738, 11.291], [1.919, 4.512, 9.397], [0.182, 9.459, 6.416], [2.316, 7.725, 6.118], [6.136, 0.165, 8.085], [9.752, 8.157, 6.079], [8.655, 4.036, 7.642], [6.038, 0.501, 6.526], [3.698, 8.365, 12.464], [9.465, 2.635, 5.648], [2.31, 5.703, 10.45], [4.958, 1.707, 6.399], [1.26, 6.576, 5.699], [10.224, 6.617, 6.264], [4.897, 9.46, 12.164], [2.236, 2.913, 12.473], [5.909, 2.782, 10.319], [1.036, 2.111, 17.287], [5.891, 5.716, 7.367], [1.317, 1.88, 8.667], [0.708, 3.971, 7.171], [6.422, 10.397, 9.687], [8.062, 4.358, 12.126], [0.189, 0.71, 8.826], [9.818, 6.382, 7.835], [9.084, 9.765, 12.393], [0.458, 9.828, 7.992], [9.933, 0.17, 5.7], [6.677, 1.355, 10.405], [9.016, 1.282, 6.416], [3.085, 7.068, 9.987], [6.062, 6.858, 6.193], [10.263, 0.188, 10.311], [9.345, 1.273, 8.037], [4.539, 5.926, 8.259], [6.316, 9.19, 12.888], [2.402, 7.455, 7.728], [2.304, 6.145, 13.743], [9.585, 5.311, 5.526], [2.744, 7.69, 13.664], [6.982, 3.915, 10.894], [4.741, 8.423, 7.78], [3.146, -0.094, 15.926], [1.07, 3.309, 16.137], [5.104, 2.772, 8.882], [9.163, 9.474, 10.845], [5.697, 9.625, 5.703], [1.774, 3.389, 8.236], [0.873, 6.024, 11.23], [5.662, 4.224, 6.768], [7.113, 4.376, 13.498], [3.788, 7.325, 8.535], [7.83, 9.608, 9.9], [4.625, 4.259, 22.761], [8.125, 9.511, 22.779], [6.374, 1.594, 21.664], [8.125, 0.479, 21.387], [2.815, 7.025, 19.561], [2.683, 1.768, 19.526], [6.376, 8.217, 23.148], [4.626, 3.006, 21.176], [8.128, 8.26, 21.194], [6.685, 7.557, 15.638], [5.199, 9.65, 10.508], [6.372, 5.406, 23.194], [6.371, 0.16, 23.2], [0.95, 4.598, 17.154], [6.443, 1.978, 19.529], [1.175, 9.85, 15.428], [4.466, 8.07, 19.108], [6.652, 6.012, 16.979], [6.4, 7.394, 19.533], [4.625, 0.478, 21.379], [9.949, 5.906, 17.762], [1.244, 3.29, 19.064], [4.624, 9.513, 22.776], [1.124, 0.48, 21.38], [1.124, 4.26, 22.767], [8.133, 3.16, 19.043], [4.627, 8.258, 21.193], [5.11, 8.706, 15.975], [8.123, 4.258, 22.765], [9.946, 7.003, 19.544], [2.874, 0.163, 23.197], [6.354, 4.398, 18.504], [1.205, 10.064, 17.63], [4.411, 2.009, 17.583], [2.876, 6.849, 21.674], [9.871, 2.967, 23.14], [9.819, 1.809, 19.493], [4.896, 9.663, 17.82], [4.694, 3.266, 19.055], [1.191, 8.392, 19.025], [9.878, 8.219, 23.15], [8.243, 8.365, 19.138], [9.819, 4.36, 19.11], [9.977, 9.5, 19.33], [8.125, 5.734, 21.381], [9.874, 1.597, 21.668], [6.236, -0.268, 15.412], [9.876, 6.85, 21.675], [2.876, 5.407, 23.194], [9.722, 9.982, 15.992], [7.865, 9.996, 18.13], [8.304, 7.097, 17.594], [2.974, 4.258, 18.893], [2.876, 2.967, 23.132], [1.12, 3.007, 21.182], [9.876, 0.162, 23.201], [2.875, 1.596, 21.663], [8.124, 3.007, 21.179], [10.372, 3.375, 15.054], [9.874, 5.407, 23.194], [1.126, 5.732, 21.38], [3.661, 7.798, 15.017], [1.125, 8.257, 21.193], [9.711, 0.379, 17.856], [1.124, 9.514, 22.775], [6.375, 6.849, 21.673], [6.373, 2.965, 23.134], [3.102, 0.434, 17.92], [8.347, 4.802, 16.583], [8.768, 5.923, 12.225], [4.626, 5.732, 21.376], [2.875, 8.219, 23.147], [8.301, 1.35, 14.053], [10.123, 1.308, 12.733], [2.943, 9.489, 19.321], [1.102, 0.906, 14.359], [8.367, 2.968, 15.386], [0.841, 4.505, 13.275], [4.775, 7.004, 17.379], [0.875, 7.285, 17.351], [8.398, 2.06, 17.332], [3.093, 5.71, 16.045], [8.132, 9.059, 14.479], [3.17, 1.657, 14.319], [6.365, 0.934, 17.293], [4.443, 3.84, 13.523], [2.449, 3.542, 15.384], [6.128, 2.57, 15.062], [6.386, 0.83, 13.645]]}, "run_times": ["melt and quench of 2 cells with the learned potential PET-MAD, 64 runs (161 atoms): 2,178 to 7,550 s each on 4 vCPUs (AMD EPYC, Intel Xeon).", "r²SCAN relaxation, 127 runs (161 atoms): 115 to 838 s each on 16 vCPUs (AMD EPYC, Intel Xeon).", "HSE06 single point, 4 runs (161 atoms): 594 to 730 s each on 16 vCPUs (AMD EPYC)."]}